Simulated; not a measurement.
{"material": "amorphous Mg₀.₆Nb₀.₄O₁.₆ on GaN", "family": "amorphous insulators on GaN and silicon carbide", "design": {"channel": "GaN", "host": "Mg", "guest": "Nb", "share": 0.4, "nitrogen": 0}, "what": "one cell of amorphous Mg₀.₆Nb₀.₄O₁.₆", "formula": "Mg27Nb18O72", "method": "Quenched from the melt with the learned potential PET-MAD, which also gave the vibrations, and relaxed with its cell in r²SCAN (our DFT code). The gap with vibrations is from one snapshot, so its difference from the gap at rest is noisy. A gap is at Γ. It passes over one filled level for every 20 anions, and up to as many empty ones that are spread over fewer than ten atoms. The optical permittivity is from r²SCAN in VASP.", "check_against_measurements": {"summary": "Barriers for holes were compared with 18 photoemission values from three groups, mostly of simple oxides on GaN. A change of insulator within one group's values was 0.63 eV off, against 1.03 eV for predicting no change, but among the metal oxides alone it was hardly better than predicting no change. Barriers for electrons failed the same check (1.6 eV off, no better than no change), and oxynitrides, the interface's own dipole and the other properties are unchecked.", "properties": {"barrier for holes": {"bar": "missed, with an error in a change of 0.63 eV, where 0.5 was allowed and predicting no change gives 1.03", "least_change_taken_as_resolved": "0.65 eV"}}, "failed": {"barrier for electrons": "an error in a change of 1.63 eV, against a bar of 0.50 and 1.60 for predicting no change"}}, "known_limit": "Against 12 measured cases on GaN and SiC, ten of this method's conduction edges were within about 0.8 eV, as often high as low. MgO's was about 3 eV too low, and that of an oxide of Al and Ti 1.5 eV too high. So a change in the barrier for electrons between insulators was no better than predicting none.", "caveats": ["By our own rule, a cell is partly crystallised if its cations' strongest Bragg peak is over half a perfect crystal's. Glassy ones have 0.15 to 0.4 of it, and some lie between.", "The hybrid's gaps of these glasses can miss those of real films by about 2 eV either way. Silica's is 9.9 eV against a measured 8.9 (Afanas'ev and Stesmans, 2000), and MgO's barriers on GaN are 2.3 eV for holes and 0.1 for electrons, against a measured 1.2 and 2.8 (Supardan and colleagues, 2019)."], "quench_ps": 14.7, "partly_crystallised": false, "density_g_cm3": 3.831, "optical_permittivity_zz": 3.518, "gap_ev": {"r2scan": 3.861, "hse06": 4.825, "dielectric_dependent_pbe0": 5.918, "dielectric_dependent_pbe0_with_vibrations": 5.636}, "cations": {"Mg": {"anions_around": 5.148, "median_bond_angstrom": 2.053}, "Nb": {"anions_around": 5.444, "median_bond_angstrom": 1.945}}, "largest_force_left_ev_angstrom": 0.053, "structure_from_learned_potential": {"lattice_angstrom": [[11.495, 0.0, 0.0], [0.0, 11.495, 0.0], [0.0, 0.0, 11.495]], "sites_fractional": [["Mg", 0.4044, 0.9574, 0.304], ["O", 0.3235, 0.7061, 0.5536], ["Mg", 0.5459, 0.9168, 0.8762], ["O", 0.0426, 0.5994, 0.978], ["O", 0.7092, 0.604, 0.0626], ["O", 0.7667, 0.6579, 0.6187], ["O", 0.4158, 0.4023, 0.2262], ["Mg", 0.8133, 0.9457, 0.9291], ["O", 0.6178, 0.108, 0.6316], ["Mg", 0.4321, 0.3568, 0.9567], ["O", 0.5462, 0.2646, 0.4265], ["O", 0.7052, 0.9067, 0.7939], ["O", 0.5521, 0.5721, 0.3695], ["O", 0.4714, 0.5175, 0.5903], ["Nb", 0.6727, 0.9773, 0.1755], ["O", 0.8583, 0.1004, 0.5412], ["O", 0.0884, 0.8636, 0.0756], ["O", 0.3046, 0.5642, 0.3517], ["O", 0.0913, 0.7073, 0.4808], ["O", 0.7677, 0.9902, 0.3085], ["O", 0.1708, 0.2934, 0.2759], ["O", 0.4101, 0.1997, 0.05], ["O", 0.2279, 0.3935, 0.6084], ["O", 0.4726, 0.6042, 0.1276], ["O", 0.4916, 0.298, 0.6523], ["Mg", 0.2284, 0.5824, 0.9017], ["Nb", 0.3695, 0.4192, 0.6885], ["O", 0.3466, 0.5567, 0.7767], ["Mg", 0.775, 0.3878, 0.0866], ["Mg", 0.6984, 0.4889, 0.8284], ["Nb", 0.3307, 0.0621, 0.0103], ["O", 0.6697, 0.6636, 0.8333], ["Nb", 0.5053, 0.1318, 0.5177], ["O", 0.5106, 0.7989, 0.744], ["O", 0.9744, 0.7619, 0.6674], ["O", 0.3985, 0.7784, 0.3168], ["Mg", 0.6569, 0.8787, 0.4258], ["Nb", 0.0636, 0.0219, 0.0762], ["O", 0.7511, 0.4474, 0.2414], ["O", 0.7952, 0.8788, 0.1055], ["O", 0.3392, 0.3138, 0.8139], ["Mg", 0.1989, 0.0765, 0.5763], ["Mg", 0.9179, 0.0857, 0.3799], ["O", 0.9003, 0.7918, 0.9127], ["Nb", 0.8488, 0.4054, 0.3625], ["O", 0.1728, 0.9082, 0.5645], ["O", 0.7769, 0.7521, 0.3869], ["O", 0.9691, 0.9004, 0.398], ["Nb", 0.1255, 0.8619, 0.4143], ["O", 0.9453, 0.0662, 0.9692], ["Mg", 0.1323, 0.5863, 0.3691], ["O", 0.537, 0.4923, 0.9086], ["O", 0.1204, 0.458, 0.82], ["Mg", 0.4136, 0.7787, 0.1306], ["Mg", 0.5796, 0.491, 0.2189], ["Mg", 0.8611, 0.2179, 0.9171], ["Nb", 0.1925, 0.1399, 0.3026], ["Mg", 0.0613, 0.3963, 0.2128], ["Mg", 0.4727, 0.2446, 0.2653], ["O", 0.7491, 0.8902, 0.5808], ["O", 0.9644, 0.3936, 0.0776], ["Nb", 0.3257, 0.5178, 0.1615], ["Mg", 0.5931, 0.4008, 0.5446], ["Mg", 0.6859, 0.6313, 0.4587], ["O", 0.3549, 0.138, 0.3321], ["O", 0.1506, 0.746, 0.2768], ["O", 0.907, 0.555, 0.7959], ["O", 0.9454, 0.7023, 0.175], ["O", 0.1054, 0.1153, 0.4372], ["O", 0.8791, 0.2537, 0.3428], ["O", 0.5713, 0.7461, 0.5333], ["O", 0.7526, 0.4653, 0.481], ["O", 0.5594, 0.2312, 0.8801], ["O", 0.5251, 0.9977, 0.4295], ["O", 0.1763, 0.0464, 0.9329], ["O", 0.5921, 0.351, 0.0932], ["O", 0.1536, 0.7108, 0.8007], ["Mg", 0.8824, 0.7802, 0.5219], ["O", 0.7796, 0.1549, 0.7871], ["Nb", 0.8043, 0.0352, 0.6715], ["Nb", 0.4162, 0.6597, 0.4219], ["Nb", 0.1053, 0.6997, 0.1309], ["O", 0.2008, 0.1104, 0.129], ["O", 0.5692, 0.8735, 0.2272], ["Nb", 0.989, 0.7023, 0.8115], ["Nb", 0.9788, 0.4451, 0.9225], ["O", 0.3006, 0.4546, 0.0173], ["O", 0.3736, 0.9495, 0.1146], ["O", 0.4137, 0.0318, 0.8713], ["O", 0.975, 0.3871, 0.6165], ["O", 0.7003, 0.404, 0.6892], ["O", 0.5127, 0.7852, 0.9862], ["O", 0.6467, 0.0207, 0.0016], ["O", 0.5809, 0.1239, 0.1916], ["O", 0.2286, 0.952, 0.3236], ["Mg", 0.8336, 0.7188, 0.0526], ["Mg", 0.0531, 0.0908, 0.8208], ["O", 0.8135, 0.4009, 0.9192], ["O", 0.0121, 0.0646, 0.223], ["Nb", 0.6631, 0.777, 0.6848], ["O", 0.3646, 0.1106, 0.6021], ["Mg", 0.4218, 0.1696, 0.763], ["O", 0.153, 0.5364, 0.1905], ["Mg", 0.8352, 0.4923, 0.6363], ["Mg", 0.4301, 0.6684, 0.6765], ["Nb", 0.5784, 0.6365, 0.9734], ["Mg", 0.8664, 0.8316, 0.2697], ["O", 0.2659, 0.6835, 0.0645], ["O", 0.1252, 0.1751, 0.6917], ["O", 0.9372, 0.9899, 0.7469], ["O", 0.7688, 0.2151, 0.0563], ["Mg", 0.6507, 0.2511, 0.7337], ["Nb", 0.0965, 0.3372, 0.701], ["O", 0.0057, 0.2837, 0.8538], ["Nb", 0.6098, 0.1958, 0.0344], ["Mg", 0.1699, 0.748, 0.6306], ["O", 0.9927, 0.4795, 0.35]]}, "structure_after_r2scan": {"lattice_angstrom": [[11.558, -0.004, -0.288], [-0.004, 11.369, -0.06], [-0.288, -0.06, 11.488]], "sites_fractional": [["Mg", 0.3956, 0.9516, 0.3082], ["O", 0.3266, 0.7122, 0.5533], ["Mg", 0.5447, 0.9172, 0.874], ["O", 0.0461, 0.6022, 0.9776], ["O", 0.7238, 0.5956, 0.0435], ["O", 0.7628, 0.6616, 0.6222], ["O", 0.4171, 0.3989, 0.2238], ["Mg", 0.8123, 0.9491, 0.929], ["O", 0.6163, 0.1117, 0.6253], ["Mg", 0.4309, 0.3585, 0.9607], ["O", 0.5386, 0.2651, 0.4237], ["O", 0.7039, 0.9114, 0.7918], ["O", 0.5525, 0.5487, 0.3883], ["O", 0.4634, 0.5265, 0.5974], ["Nb", 0.6752, 0.9749, 0.1728], ["O", 0.8573, 0.1055, 0.5409], ["O", 0.0925, 0.8596, 0.0747], ["O", 0.3121, 0.5606, 0.3523], ["O", 0.0994, 0.6995, 0.4854], ["O", 0.7736, 0.991, 0.3054], ["O", 0.169, 0.2902, 0.2803], ["O", 0.4088, 0.1989, 0.0528], ["O", 0.2231, 0.3958, 0.6079], ["O", 0.4867, 0.5987, 0.1271], ["O", 0.483, 0.3025, 0.6499], ["Mg", 0.2272, 0.5823, 0.9051], ["Nb", 0.3674, 0.4221, 0.6902], ["O", 0.34, 0.5614, 0.7809], ["Mg", 0.7696, 0.4066, 0.0758], ["Mg", 0.6965, 0.499, 0.8168], ["Nb", 0.3298, 0.0584, 0.0127], ["O", 0.6528, 0.6679, 0.8256], ["Nb", 0.4978, 0.1319, 0.5121], ["O", 0.5069, 0.8141, 0.7297], ["O", 0.9771, 0.7604, 0.6651], ["O", 0.4111, 0.7723, 0.3193], ["Mg", 0.6518, 0.8748, 0.4174], ["Nb", 0.067, 0.0201, 0.0773], ["O", 0.7508, 0.4497, 0.238], ["O", 0.7957, 0.8757, 0.1028], ["O", 0.3358, 0.3163, 0.8136], ["Mg", 0.1981, 0.0748, 0.5838], ["Mg", 0.9213, 0.0858, 0.3838], ["O", 0.9015, 0.7964, 0.9083], ["Nb", 0.8547, 0.4062, 0.3586], ["O", 0.1705, 0.9061, 0.575], ["O", 0.7754, 0.7499, 0.385], ["O", 0.9694, 0.8953, 0.4027], ["Nb", 0.1256, 0.8552, 0.4232], ["O", 0.9441, 0.0695, 0.9731], ["Mg", 0.1417, 0.5799, 0.3723], ["O", 0.5358, 0.4895, 0.8983], ["O", 0.1176, 0.4611, 0.8208], ["Mg", 0.4296, 0.7764, 0.1345], ["Mg", 0.5776, 0.4778, 0.2303], ["Mg", 0.8601, 0.222, 0.9194], ["Nb", 0.1886, 0.136, 0.3092], ["Mg", 0.0615, 0.3941, 0.2101], ["Mg", 0.4641, 0.2349, 0.2576], ["O", 0.7442, 0.8943, 0.5776], ["O", 0.9609, 0.3978, 0.073], ["Nb", 0.3273, 0.5206, 0.1645], ["Mg", 0.5801, 0.4111, 0.5319], ["Mg", 0.6906, 0.6289, 0.4585], ["O", 0.3539, 0.133, 0.3367], ["O", 0.1535, 0.7411, 0.2839], ["O", 0.9054, 0.5587, 0.7944], ["O", 0.9504, 0.7018, 0.1749], ["O", 0.1045, 0.1152, 0.4422], ["O", 0.8833, 0.2527, 0.3389], ["O", 0.5708, 0.7461, 0.5223], ["O", 0.7658, 0.4671, 0.4767], ["O", 0.5553, 0.2275, 0.8767], ["O", 0.5246, 0.9957, 0.4258], ["O", 0.1725, 0.0451, 0.9362], ["O", 0.5868, 0.3552, 0.0872], ["O", 0.155, 0.7161, 0.8088], ["Mg", 0.8762, 0.7883, 0.5253], ["O", 0.7768, 0.1616, 0.785], ["Nb", 0.8006, 0.0421, 0.6678], ["Nb", 0.4238, 0.6589, 0.4335], ["Nb", 0.1078, 0.6974, 0.1347], ["O", 0.2057, 0.1048, 0.1349], ["O", 0.5799, 0.8644, 0.2244], ["Nb", 0.9912, 0.7065, 0.8119], ["Nb", 0.9762, 0.4453, 0.9182], ["O", 0.3, 0.456, 0.0183], ["O", 0.3779, 0.9466, 0.1191], ["O", 0.4074, 0.0295, 0.8745], ["O", 0.9734, 0.3837, 0.6181], ["O", 0.6929, 0.4091, 0.6783], ["O", 0.5131, 0.781, 0.9804], ["O", 0.649, 0.0206, 0.9992], ["O", 0.5854, 0.1242, 0.1881], ["O", 0.2273, 0.9467, 0.3366], ["Mg", 0.8411, 0.7192, 0.0448], ["Mg", 0.0487, 0.097, 0.8231], ["O", 0.8113, 0.402, 0.9076], ["O", 0.022, 0.0622, 0.2262], ["Nb", 0.6588, 0.7823, 0.6829], ["O", 0.3641, 0.1076, 0.6003], ["Mg", 0.4167, 0.1692, 0.7632], ["O", 0.1564, 0.5316, 0.1878], ["Mg", 0.8346, 0.4894, 0.6355], ["Mg", 0.424, 0.6726, 0.6899], ["Nb", 0.577, 0.6293, 0.9764], ["Mg", 0.8662, 0.8255, 0.2708], ["O", 0.2746, 0.6839, 0.0811], ["O", 0.1293, 0.1745, 0.6993], ["O", 0.9328, 0.9927, 0.7476], ["O", 0.7679, 0.2258, 0.0543], ["Mg", 0.6445, 0.257, 0.7309], ["Nb", 0.0994, 0.3381, 0.7024], ["O", 0.0063, 0.2833, 0.8557], ["Nb", 0.6113, 0.1978, 0.033], ["Mg", 0.172, 0.7454, 0.6392], ["O", 0.9983, 0.4789, 0.3451]]}, "run_times": ["r²SCAN and HSE06 on the channel's crystal in our DFT code (4 atoms): 11 s on 16 vCPUs (Intel Xeon).", "melt, quench and vibrations of the glass with PET-MAD, 6 runs (117 atoms): 2,154 to 2,867 s each on 4 vCPUs (AMD EPYC).", "r²SCAN relaxation of the glass in our DFT code, 6 runs (117 atoms): 114 to 798 s each on 16 vCPUs (AMD EPYC, Intel Xeon).", "levels of the glass in our DFT code, once with HSE06 and twice with dielectric-dependent PBE0, 6 runs (117 atoms): 265 to 1,353 s each on 16 vCPUs (AMD EPYC, Intel Xeon).", "melt and quench of the insulator on the channel with PET-MAD, 10 runs (294 atoms): 858 to 2,534 s each on 16 vCPUs (AMD EPYC, Intel Xeon).", "r²SCAN relaxation of the stack in our DFT code, 10 runs (384 atoms): 367 to 1,174 s each on 16 vCPUs (AMD EPYC, Intel Xeon)."]}